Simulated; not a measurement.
{"formula": "Bi4GeTe7", "space_group": "P-3m1", "property": "relaxed structure and ground state", "method": {"name": "SCAN", "program": "VASP 6.6.1", "in_general": "The crystal is relaxed with density functional theory in VASP, a plane-wave PAW code, using SCAN, a meta-GGA functional, with spin. DFT starts from a learned potential's guess (PET-MAD or PET-OMat) where that lies near the starting structure, and from the starting structure too where the guess goes far. A few collinear magnetic orders are tried wherever a moment survives, and the relaxation keeps the starting symmetry unless such an order lowers it. All this is at 0 K, for perfectly ordered crystals, without zero-point energy, spin–orbit coupling, a Hubbard U or long-range dispersion forces. VASP gives the energies, forces and stresses, and our own optimiser moves the atoms and the cell, with the stress corrected for the finite cutoff.", "caveats": ["Spin–orbit coupling, which is left out, may narrow or close this gap. In our tests on 266 insulators with bismuth, pooled over methods from PBE and r²SCAN to hybrids and G₀W₀, it took 0.45 eV off the gap in the median, and up to 1.7.", "The real crystal has Ge and Bi partly mixed. This is an ordered model of it."]}, "structure": {"cell": {"a": 4.365, "c": 24.441}, "sites": [["Bi", "2d", "1/3", "2/3", 0.1517], ["Bi", "2d", "1/3", "2/3", 0.4162], ["Ge", "1a", 0, 0, 0], ["Te", "1b", 0, 0, 0.5], ["Te", "2c", 0, 0, 0.2227], ["Te", "2d", "1/3", "2/3", 0.6549], ["Te", "2d", "1/3", "2/3", 0.9331]], "relaxed_in": "SCAN", "starting_structure": "a calculated one from the Materials Project", "before_relaxation": {"space_group": "P-3m1", "cell": {"a": 4.383, "c": 24.914}, "sites": [["Bi", "2d", "1/3", "2/3", 0.1505], ["Bi", "2d", "1/3", "2/3", 0.4173], ["Ge", "1a", 0, 0, 0], ["Te", "1b", 0, 0, 0.5], ["Te", "2c", 0, 0, 0.2199], ["Te", "2d", "1/3", "2/3", 0.652], ["Te", "2d", "1/3", "2/3", 0.9335]]}}, "values": {"volume_Å3_per_atom": 33.61, "density_g_per_cm3": 7.42, "formation_energy_eV_per_atom": -0.133, "band_gap_eV": 0.58, "least_direct_gap_eV": 0.58, "magnetic_order": "none"}, "notes_on_the_results": {"notes": ["Relaxed Bi₄GeTe₇: space group P-3m1, 12 atoms in the primitive cell, 33.61 Å³ per atom, 7.42 g/cm³", "Neighbours: Bi1 and Bi2 have 6 Te at 3.06 to 3.26 Å [BiTe₆ octahedron, angles 84 to 92°]. Ge has 6 Te at 3.00 Å [GeTe₆ octahedron, angles 87 to 93°]. Te1 has 6 Bi at 3.25 Å. Te2 and Te3 have 3 Bi at 3.06 Å. Te4 has 3 Ge at 3.00 Å and 3 Bi at 3.26 Å.", "The strongest bonds, judged by their lengths, form layers, and the shortest contact between those is Te–Te at 3.91 Å.", "Formation energy: −0.133 eV per atom, from rhombohedral Bi (space group R-3m), Ge (space group Fd-3m) and trigonal Te (space group P3_121).", "Magnetism: no moments survive from a start with parallel spins.", "Band gap (SCAN): 0.58 eV, direct, at A. Spin–orbit coupling, which is left out, may narrow or close this gap. In our tests on 266 insulators with bismuth, pooled over methods from PBE and r²SCAN to hybrids and G₀W₀, it took 0.45 eV off the gap in the median, and up to 1.7."]}, "run_times": {"this_calculation": ["VASP, SCAN single point (12 atoms, 25 k-points, spin-polarised, light settings): 6.6 min on 4 vCPUs (AMD EPYC).", "The learned potential PET-OMat, finite-difference Hessian to precondition DFT's relaxation, 2 runs (12 atoms): 8 to 10 s each on 4 vCPUs (AMD EPYC).", "VASP, SCAN relaxation, 2 runs (12 atoms, 4 steps): 18 min (27 k-points) and 20 min (98 k-points) on 16 vCPUs (AMD EPYC).", "VASP, SCAN single point with band energies (12 atoms, 98 k-points, bands at 41 k-points): 13 min on 16 vCPUs (AMD EPYC).", "Together these used 14 vCPU-hours."]}}